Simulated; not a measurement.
{"formula": "LaCuW2O8", "space_group": "P-1", "property": "band gap under pressure", "method": {"name": "r²SCAN, from cells of slightly less and more volume with the shape and atoms relaxed, at 0 K", "program": "dft", "known_error": "In our tests of r²SCAN on nine mostly stiff crystals without moments, the gap's dE/d ln V was on average 1.0 eV from the measured one and its dE/dP 7 meV per GPa, though a soft crystal's error per GPa can be many times that."}, "notes": ["The slopes leave out spin–orbit coupling, which can change them.", "The remaining notes are on the crystal's structure and ground state.", "A crystal with this formula and space group has been made, but this one began from another, predicted structure, and needn't have the same arrangement of atoms.", "r²SCAN binds monovalent Cu in oxides too weakly against divalent Cu and the metal, by about 0.1 eV for each Cu atom in our test against measurement. So it makes Cu₂O unstable against CuO and Cu, though the real one is stable.", "r²SCAN puts Cu's and Ag's filled d levels too high, so such a compound's gap is typically 0.8 to 1.5 eV too narrow, and can close."], "structure": {"cell": {"a": 4.969, "b": 6.058, "c": 6.368, "alpha": 109.22, "beta": 92.69, "gamma": 110}, "sites": [["La", "1a", 0, 0, 0], ["Cu", "1f", 0.5, 0, 0.5], ["W", "2i", 0.2441, 0.477, 0.6627], ["O", "2i", 0.022, 0.6854, 0.6568], ["O", "2i", 0.0174, 0.2599, 0.7705], ["O", "2i", 0.4694, 0.299, 0.5217], ["O", "2i", 0.4863, 0.7207, 0.9109]], "relaxed_in": "r²SCAN", "starting_structure": "a calculated one from the Alexandria database"}, "values": {"gap_slope_with_pressure_meV_per_GPa": -44.1, "gap_slope_with_log_volume_eV": 3.35, "least_direct_gap_slope_with_log_volume_eV": 2.36, "hydrostatic_bulk_modulus_GPa": 76.0}, "ground_state": {"method": "r²SCAN", "program": "dft", "energy_above_hull_meV_per_atom": 26, "band_gap_eV": 1.58, "band_gap_with_spin_orbit_eV": 1.55, "magnetic_order": "none"}, "notes_on_the_results": {"notes": ["With 2% less and more volume (steps of 0.02 in ln V), and the shape and atoms relaxed, the pressure changes by +1.55 and −1.49 GPa, which is a bulk modulus of 76.0 GPa. Each 1% of volume changes a by 0.30%, b by −0.01% and c by 0.59%, and the angles too.", "The r²SCAN gap changes by −69 meV when squeezed and by +65 meV when stretched, so dE/d ln V is 3.35 eV and dE/dP is −44.1 meV per GPa.", "The least direct gap changes by −49 meV when squeezed and by +45 meV when stretched, so its dE/d ln V is 2.36 eV and its dE/dP is −31.1 meV per GPa.", "The remaining notes are on the crystal's structure and ground state.", "Another structure of this formula, a measured one (COD 2002489) in space group P-1 too but with its atoms arranged differently, lies 13 meV per atom below the crystal."]}, "run_times": {"this_property": ["r²SCAN relaxation in a fixed cell, 11 runs (12 atoms, 240 k-points): from 17 s (5 steps) to 44 s (6 steps) on 16 vCPUs, summing to 5.0 min.", "r²SCAN single point with band energies, 3 runs (12 atoms, bands at 109 k-points): from 8 s to 16 s (both of those: 64 k-points) on 16 vCPUs (Intel Xeon), summing to 33 s.", "Together these used 89 vCPU-minutes."]}}